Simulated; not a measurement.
{"formula": "CsCaInS3", "space_group": "Cmcm", "property": "spin–orbit splittings at the band edges", "method": {"name": "r²SCAN with spin–orbit coupling", "program": "dft", "known_error": "In our tests on 11 semiconductors with no atom heavier than tellurium, r²SCAN's split-off energies were typically 5% under the measured ones (in Carrier and Wei, arXiv:cond-mat/0403409), while its gaps are usually too narrow, and its spin splittings have had only one test against measurement (Sakano et al., arXiv:1205.3005)."}, "notes": ["The bands, and so the gap, were made self-consistent with spin–orbit coupling, with no atom moved.", "The crystal has an inversion, which with time reversal keeps every level twofold, so no band's spins are split.", "The remaining notes are on the crystal's structure and ground state.", "The gap in r²SCAN+rVV10 is typically 20 to 30% too narrow, by our tests."], "structure": {"cell": {"a": 4.141, "b": 15.507, "c": 11.021}, "sites": [["Cs", "4c", 0, 0.2626, 0.25], ["Ca", "4a", 0, 0, 0], ["In", "4c", 0, 0.544, 0.25], ["S", "4c", 0, 0.9466, 0.25], ["S", "8f", 0, 0.3806, 0.5593]], "relaxed_in": "r²SCAN+rVV10", "starting_structure": "a calculated one from the Open Quantum Materials Database"}, "values": {"r²SCAN_gap_without_the_coupling_eV": 2.49, "r²SCAN_gap_with_the_coupling_eV": 2.48, "valence_top_at": "Γ", "conduction_bottom_at": "Γ", "valence_spin_splitting_meV": 0, "valence_spin_splitting_coefficient_α_eV_Å": 0, "conduction_spin_splitting_meV": 0, "conduction_spin_splitting_coefficient_α_eV_Å": 0}, "ground_state": {"method": "r²SCAN+rVV10", "program": "dft", "energy_above_hull_meV_per_atom": 67, "magnetic_order": "none"}, "notes_on_the_results": {"notes": ["Without the coupling, neither edge is a threefold level that lies clear of the other bands, so no split-off energy is given."]}, "run_times": {"this_property": ["r²SCAN single point, 2 runs (12 atoms): 12 s (24 k-points) and 21 s (120 k-points) on 4 vCPUs (Intel Xeon).", "r²SCAN single point with band energies (12 atoms, 24 k-points, bands at 52 k-points): 12 s on 16 vCPUs (Intel Xeon).", "r²SCAN single point with band energies (12 atoms, 24 k-points, bands at 4 k-points): 10 s on 4 vCPUs (Intel Xeon).", "r²SCAN+SOC single point with band energies (12 atoms, 24 k-points, with a search for the band edges over many further k-points): 16 s on 16 vCPUs (Intel Xeon).", "Together these used 10 vCPU-minutes."]}}